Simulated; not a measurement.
{"series": "The ions of CoHX, in the gas", "what_changes": "the ligand X", "about": "These values are gathered from the members' own records, and the series may have further members that aren't given here. A pair of members is compared in the methods that have both. The methods disagree on it if two put it in opposite orders, each by more than any stated margin, and it's otherwise too close to tell if one is within that margin. Signs are counted likewise. A percentage is null where the mean size is within the margin. Agreement between methods doesn't show that they're right.", "quantities": [{"quantity": "the vertical ionisation energy, in eV", "methods_and_checks": ["Single points in PySCF, in a triple-zeta basis with diffuse functions (quadruple zeta for CCSD(T)), on ωB97X-D3(BJ) structures, with a shared spin–orbit shift and, unless the value is vertical, zero-point energy. A member may never have been made. The check that follows covers only the members that are marked as within it. On 24 measured vertical ionisation energies of transition metals' compounds (d⁰ and d¹⁰ halides and oxides, metallocenes and two carbonyls), ωB97M-V is off by a mean of 0.22 eV (2.3%), which passes the limit of 5% that was set beforehand, as do its trends."], "members": [{"member": "Co(MeCp)H (X = MeCp, methylcyclopentadienyl)", "note": "In ωB97M-V, Co(MeCp)H⁺ at the neutral's structure is a mixture of spins (⟨S²⟩ is 2.55, against 2.00 for a pure triplet), and no energy is corrected for that.", "ωB97M-V": 8.16, "PBE0-D3(BJ)": 8.07, "r²SCAN-D4": 7.89, "B2GP-PLYP-D3(BJ)": 8.29, "CCSD(T)": 8.23}, {"member": "Co(EtCp)H (X = EtCp, ethylcyclopentadienyl)", "note": "In ωB97M-V, Co(EtCp)H⁺ at the neutral's structure is a mixture of spins (⟨S²⟩ is 2.55, against 2.00 for a pure triplet), and no energy is corrected for that.", "ωB97M-V": 8.1, "PBE0-D3(BJ)": 8.0, "r²SCAN-D4": 7.82, "B2GP-PLYP-D3(BJ)": 8.23, "CCSD(T)": 8.16}, {"member": "CoH2 (X = H)", "note": "The run of CoH2⁺ at the neutral's structure with spin–orbit coupling didn't converge in its own spin, so its values lack that shift.", "ωB97M-V": 10.13, "PBE0-D3(BJ)": 9.89, "r²SCAN-D4": 9.84, "B2GP-PLYP-D3(BJ)": 9.99, "CCSD(T)": 10.06}, {"member": "CoHF (X = F)", "ωB97M-V": 11.22, "PBE0-D3(BJ)": 11.02, "r²SCAN-D4": 10.67, "B2GP-PLYP-D3(BJ)": 11.28, "CCSD(T)": 11.21}, {"member": "CoHCl (X = Cl)", "ωB97M-V": 10.85, "PBE0-D3(BJ)": 10.58, "r²SCAN-D4": 10.14, "B2GP-PLYP-D3(BJ)": 10.82, "CCSD(T)": 10.78}, {"member": "CoH(iPr-amd) (X = iPr-amd, N,N'-diisopropylacetamidinato)", "note": "The lowest state of CoH(iPr-amd)⁺ at the neutral's structure differs from the neutral's by more than one electron's orbital, so a spectrum's first strong band may be another's.", "ωB97M-V": 7.5, "PBE0-D3(BJ)": 7.29, "r²SCAN-D4": 7.05, "B2GP-PLYP-D3(BJ)": 7.57}], "agreement": {"margin": 0.05, "all methods": {"on_each_member's_sign": {"agree": 6, "disagree": 0}, "on_each_pair's_order": {"agree": 15, "disagree": 0}}, "PBE0-D3(BJ) against ωB97M-V": {"on_each_member's_sign": {"agree": 6, "disagree": 0}, "on_each_pair's_order": {"agree": 15, "disagree": 0}, "mean_difference": -0.185, "mean_absolute_difference_as_percent_of_the_mean_size": 2.0, "mean_absolute_difference_in_changes_between_members_as_percent_of_their_mean_size": 4.6}, "r²SCAN-D4 against ωB97M-V": {"on_each_member's_sign": {"agree": 6, "disagree": 0}, "on_each_pair's_order": {"agree": 15, "disagree": 0}, "mean_difference": -0.425, "mean_absolute_difference_as_percent_of_the_mean_size": 4.6, "mean_absolute_difference_in_changes_between_members_as_percent_of_their_mean_size": 11.0}, "B2GP-PLYP-D3(BJ) against ωB97M-V": {"on_each_member's_sign": {"agree": 6, "disagree": 0}, "on_each_pair's_order": {"agree": 15, "disagree": 0}, "mean_difference": 0.0367, "mean_absolute_difference_as_percent_of_the_mean_size": 1.0, "mean_absolute_difference_in_changes_between_members_as_percent_of_their_mean_size": 6.4}, "CCSD(T) against ωB97M-V": {"on_each_member's_sign": {"agree": 5, "disagree": 0}, "on_each_pair's_order": {"agree": 10, "disagree": 0}, "mean_difference": -0.004, "mean_absolute_difference_as_percent_of_the_mean_size": 0.6, "mean_absolute_difference_in_changes_between_members_as_percent_of_their_mean_size": 4.6}}}, {"quantity": "the adiabatic ionisation energy, in eV", "methods_and_checks": ["Single points in PySCF, in a triple-zeta basis with diffuse functions (quadruple zeta for CCSD(T)), on ωB97X-D3(BJ) structures, with a shared spin–orbit shift and, unless the value is vertical, zero-point energy. A member may never have been made. Each ion has the lowest form that any start reached. Other isomers weren't searched for, and may lie lower. The check that follows covers only the members that are marked as within it. On 23 measured adiabatic ionisation energies of transition metals' compounds (small oxides, carbonyls, Cp compounds and three monofluorides), ωB97M-V is off by a mean of 0.22 eV (2.9%), which passes the limit of 5% that was set beforehand, as do its trends."], "members": [{"member": "Co(MeCp)H (X = MeCp, methylcyclopentadienyl)", "note": "Co(MeCp)H⁺ has 1 stretched or broken Co–H bond (2.40 Å) and 1 new C–H contact at a bonding distance (1.12 Å). So this value isn't comparable with an intact ion's.", "ωB97M-V": 7.26, "PBE0-D3(BJ)": 7.3, "r²SCAN-D4": 7.37, "B2GP-PLYP-D3(BJ)": 6.98, "CCSD(T)": 7.35}, {"member": "Co(EtCp)H (X = EtCp, ethylcyclopentadienyl)", "note": "Co(EtCp)H⁺ has 1 stretched or broken Co–H bond (2.32 Å) and 1 new C–H contact at a bonding distance (1.12 Å). So this value isn't comparable with an intact ion's.", "ωB97M-V": 7.21, "PBE0-D3(BJ)": 7.24, "r²SCAN-D4": 7.3, "B2GP-PLYP-D3(BJ)": 6.92, "CCSD(T)": 7.3}, {"member": "CoH2 (X = H)", "note": "CoH2⁺ has 1 new H–H contact at a bonding distance (0.79 Å). So this value isn't comparable with an intact ion's.", "ωB97M-V": 7.32, "PBE0-D3(BJ)": 7.43, "r²SCAN-D4": 7.53, "B2GP-PLYP-D3(BJ)": 7.08, "CCSD(T)": 7.47}, {"member": "CoHF (X = F)", "note": "In ωB97M-V, CoHF⁺ is a mixture of spins (⟨S²⟩ is 2.19, against 2.00 for a pure triplet), and no energy is corrected for that.", "ωB97M-V": 10.51, "PBE0-D3(BJ)": 10.45, "r²SCAN-D4": 10.15, "B2GP-PLYP-D3(BJ)": 10.72, "CCSD(T)": 10.41}, {"member": "CoHCl (X = Cl)", "note": "CoHCl⁺ has 1 stretched or broken Co–H bond (2.92 Å) and 1 new Cl–H contact at a bonding distance (1.29 Å). So this value isn't comparable with an intact ion's.", "ωB97M-V": 8.47, "PBE0-D3(BJ)": 8.6, "r²SCAN-D4": 8.8, "B2GP-PLYP-D3(BJ)": 8.31, "CCSD(T)": 8.7}, {"member": "CoH(iPr-amd) (X = iPr-amd, N,N'-diisopropylacetamidinato)", "note": "The triplet of CoH(iPr-amd)⁺ lies too close to its quintet to be sure of its spin.", "ωB97M-V": 7.32, "PBE0-D3(BJ)": 7.13, "r²SCAN-D4": 6.95, "B2GP-PLYP-D3(BJ)": 7.38}], "agreement": {"margin": 0.05, "all methods": {"on_each_member's_sign": {"agree": 6, "disagree": 0}, "on_each_pair's_order": {"agree": 11, "disagree": 3, "too_close_to_tell": 1}}, "PBE0-D3(BJ) against ωB97M-V": {"on_each_member's_sign": {"agree": 6, "disagree": 0}, "on_each_pair's_order": {"agree": 11, "disagree": 2, "too_close_to_tell": 2}, "mean_difference": 0.01, "mean_absolute_difference_as_percent_of_the_mean_size": 1.2, "mean_absolute_difference_in_changes_between_members_as_percent_of_their_mean_size": 10.5}, "r²SCAN-D4 against ωB97M-V": {"on_each_member's_sign": {"agree": 6, "disagree": 0}, "on_each_pair's_order": {"agree": 11, "disagree": 2, "too_close_to_tell": 2}, "mean_difference": 0.00167, "mean_absolute_difference_as_percent_of_the_mean_size": 3.1, "mean_absolute_difference_in_changes_between_members_as_percent_of_their_mean_size": 26.0}, "B2GP-PLYP-D3(BJ) against ωB97M-V": {"on_each_member's_sign": {"agree": 6, "disagree": 0}, "on_each_pair's_order": {"agree": 13, "disagree": 0, "too_close_to_tell": 2}, "mean_difference": -0.117, "mean_absolute_difference_as_percent_of_the_mean_size": 2.6, "mean_absolute_difference_in_changes_between_members_as_percent_of_their_mean_size": 17.9}, "CCSD(T) against ωB97M-V": {"on_each_member's_sign": {"agree": 5, "disagree": 0}, "on_each_pair's_order": {"agree": 9, "disagree": 0, "too_close_to_tell": 1}, "mean_difference": 0.092, "mean_absolute_difference_as_percent_of_the_mean_size": 1.6, "mean_absolute_difference_in_changes_between_members_as_percent_of_their_mean_size": 9.2}}}, {"quantity": "the adiabatic electron affinity, in eV", "methods_and_checks": ["Single points in PySCF, in a triple-zeta basis with diffuse functions (quadruple zeta for CCSD(T)), on ωB97X-D3(BJ) structures, with a shared spin–orbit shift and, unless the value is vertical, zero-point energy. A member may never have been made. Each ion has the lowest form that any start reached. Other isomers weren't searched for, and may lie lower. The check that follows covers only the members that are marked as within it. On 36 measured adiabatic electron affinities of transition metals' compounds (mostly oxides and carbonyls, with only two halides), ωB97M-V is off by a mean of 0.20 eV (9.8%), which passes the limit of 12% that was set beforehand, as do its trends."], "members": [{"member": "Co(MeCp)H (X = MeCp, methylcyclopentadienyl)", "ωB97M-V": 1.03, "PBE0-D3(BJ)": 0.91, "r²SCAN-D4": 1.13, "B2GP-PLYP-D3(BJ)": 1.39, "CCSD(T)": 1.11}, {"member": "Co(EtCp)H (X = EtCp, ethylcyclopentadienyl)", "ωB97M-V": 1.06, "PBE0-D3(BJ)": 0.94, "r²SCAN-D4": 1.16, "B2GP-PLYP-D3(BJ)": 1.41, "CCSD(T)": 1.14}, {"member": "CoH2 (X = H)", "ωB97M-V": 1.46, "PBE0-D3(BJ)": 1.36, "r²SCAN-D4": 1.66, "B2GP-PLYP-D3(BJ)": 1.57, "CCSD(T)": 1.37}, {"member": "CoHF (X = F)", "note": "In the reference determinant of B2GP-PLYP-D3(BJ), CoHF⁻ is a mixture of spins (⟨S²⟩ is 2.42, against 2.00 for a pure triplet), which makes B2GP-PLYP-D3(BJ) less sure.", "ωB97M-V": 1.65, "PBE0-D3(BJ)": 1.54, "r²SCAN-D4": 1.84, "B2GP-PLYP-D3(BJ)": 1.43, "CCSD(T)": 1.58}, {"member": "CoHCl (X = Cl)", "ωB97M-V": 2.09, "PBE0-D3(BJ)": 1.96, "r²SCAN-D4": 2.21, "B2GP-PLYP-D3(BJ)": 2.23, "CCSD(T)": 2.01}, {"member": "CoH(iPr-amd) (X = iPr-amd, N,N'-diisopropylacetamidinato)", "note": "In the reference determinant of B2GP-PLYP-D3(BJ), CoH(iPr-amd)⁻ is a mixture of spins (⟨S²⟩ is 2.25, against 2.00 for a pure triplet), which makes B2GP-PLYP-D3(BJ) less sure.", "ωB97M-V": 0.65, "PBE0-D3(BJ)": 0.56, "r²SCAN-D4": 0.82, "B2GP-PLYP-D3(BJ)": 0.73}], "agreement": {"margin": 0.05, "all methods": {"on_each_member's_sign": {"agree": 6, "disagree": 0}, "on_each_pair's_order": {"agree": 11, "disagree": 1, "too_close_to_tell": 3}}, "PBE0-D3(BJ) against ωB97M-V": {"on_each_member's_sign": {"agree": 6, "disagree": 0}, "on_each_pair's_order": {"agree": 14, "disagree": 0, "too_close_to_tell": 1}, "mean_difference": -0.112, "mean_absolute_difference_as_percent_of_the_mean_size": 8.4, "mean_absolute_difference_in_changes_between_members_as_percent_of_their_mean_size": 2.9}, "r²SCAN-D4 against ωB97M-V": {"on_each_member's_sign": {"agree": 6, "disagree": 0}, "on_each_pair's_order": {"agree": 14, "disagree": 0, "too_close_to_tell": 1}, "mean_difference": 0.147, "mean_absolute_difference_as_percent_of_the_mean_size": 11.1, "mean_absolute_difference_in_changes_between_members_as_percent_of_their_mean_size": 8.7}, "B2GP-PLYP-D3(BJ) against ωB97M-V": {"on_each_member's_sign": {"agree": 6, "disagree": 0}, "on_each_pair's_order": {"agree": 11, "disagree": 1, "too_close_to_tell": 3}, "mean_difference": 0.137, "mean_absolute_difference_as_percent_of_the_mean_size": 15.9, "mean_absolute_difference_in_changes_between_members_as_percent_of_their_mean_size": 39.5}, "CCSD(T) against ωB97M-V": {"on_each_member's_sign": {"agree": 5, "disagree": 0}, "on_each_pair's_order": {"agree": 9, "disagree": 0, "too_close_to_tell": 1}, "mean_difference": -0.016, "mean_absolute_difference_as_percent_of_the_mean_size": 5.5, "mean_absolute_difference_in_changes_between_members_as_percent_of_their_mean_size": 18.5}}}, {"quantity": "the peak of the total cross section for ionisation by electrons, in Å²", "methods_and_checks": ["The binary-encounter-Bethe (BEB) model, on PySCF's Hartree–Fock orbitals with its threshold moved to DFT's ionisation energy, or on G₀W₀'s levels from ωB97X-D3(BJ). Both have core potentials beyond Ne. On 1 measured peak cross section of a transition metal's compound, BEB on Hartree–Fock's levels is off by 0.30 Å² (2.0%), but that is too few to judge."], "members": [{"member": "Co(MeCp)H (X = MeCp, methylcyclopentadienyl)", "BEB on Hartree–Fock's levels": 16.1, "BEB on G₀W₀'s levels": 18.1}, {"member": "Co(EtCp)H (X = EtCp, ethylcyclopentadienyl)", "BEB on Hartree–Fock's levels": 18.6, "BEB on G₀W₀'s levels": 20.9}, {"member": "CoH2 (X = H)", "BEB on Hartree–Fock's levels": 4.44, "BEB on G₀W₀'s levels": 4.78}, {"member": "CoHF (X = F)", "BEB on Hartree–Fock's levels": 4.64, "BEB on G₀W₀'s levels": 5.21}, {"member": "CoHCl (X = Cl)", "BEB on Hartree–Fock's levels": 7.04, "BEB on G₀W₀'s levels": 7.24}, {"member": "CoH(iPr-amd) (X = iPr-amd, N,N'-diisopropylacetamidinato)", "BEB on Hartree–Fock's levels": 26.6, "BEB on G₀W₀'s levels": 30.3}], "agreement": {"BEB on G₀W₀'s levels against BEB on Hartree–Fock's levels": {"on_each_member's_sign": {"agree": 6, "disagree": 0}, "on_each_pair's_order": {"agree": 15, "disagree": 0}, "mean_difference": 1.52, "mean_absolute_difference_as_percent_of_the_mean_size": 11.8, "mean_absolute_difference_in_changes_between_members_as_percent_of_their_mean_size": 15.3}}}, {"quantity": "the mean static electronic polarisability, in Å³", "methods_and_checks": ["ωB97M-V without its VV10 term, in PySCF, with all electrons in x2c-TZVPPall and diffuse functions. The polarisability is the electronic part alone, from the dipole in small static fields. The check that follows covers only the members that are marked as within it. On 16 measured polarisabilities (of hydrides, halides, three metallocenes and OsO4), ωB97M-V is off by a mean of 0.31 Å³ (3.6%), which passes the limit of 6% that was set beforehand, as do its trends."], "members": [{"member": "Co(MeCp)H (X = MeCp, methylcyclopentadienyl)", "ωB97M-V": 14.1}, {"member": "Co(EtCp)H (X = EtCp, ethylcyclopentadienyl)", "ωB97M-V": 15.8}, {"member": "CoH2 (X = H)", "ωB97M-V": 4.86}, {"member": "CoHF (X = F)", "ωB97M-V": 4.11}, {"member": "CoHCl (X = Cl)", "ωB97M-V": 6.5}, {"member": "CoH(iPr-amd) (X = iPr-amd, N,N'-diisopropylacetamidinato)", "ωB97M-V": 21.9}]}]}